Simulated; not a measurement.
{"formula": "Mg6Sn2Si", "space_group": "Immm", "property": "Seebeck coefficient against doping and temperature", "of": {"carriers": "electrons"}, "method": {"name": "Boltzmann equation at a constant relaxation time, on HSE06's bands with spin–orbit coupling, as our own script fitted them to its levels and r²SCAN's", "program": "The DFT code and BoltzTraP2 26.3.1", "known_error": "In our tests on 16 doped crystals with gaps under 1 eV in r²SCAN, it missed 66 measured coefficients by 20 μV/K in the median, and nine in ten by under 70."}, "notes": ["BoltzTraP2 interpolated the bands from 704 k-points that symmetry leaves distinct, and misses further points near the edges by about 2 meV.", "Each mass is that of one parabolic band with as many electrons and the same conductivity or Seebeck coefficient. Those are of the electrons alone, and count the undoped crystal's own among them.", "The values without an axis are for grains of all orientations side by side.", "While one sign of carrier conducts, the coefficient depends on how the relaxation time changes with energy, and not on its length. The second set of values has scattering in proportion to the density of states, which in doped crystals missed measurements by more, nearly always falling short, and sometimes had the wrong sign.", "Doping only moves the Fermi level in the static crystal's bands, which is crude at 10²¹ per cm³. Phonon drag and polarons are left out, and whether the crystal can be so doped or so heated isn't calculated."], "caution": "Some of these results are doubtful; see the notes after them.", "values": {"net_doping_per_cm3": [1e+18, 1e+19, 1e+20, 1e+21], "seebeck_coefficient_microvolt_per_K": {"300 K": [-475, -291, -146, -39], "600 K": [-187, -360, -228, -75], "900 K": [-123, -196, -265, -106]}, "seebeck_coefficient_with_scattering_by_density_of_states_microvolt_per_K": {"300 K": [-357, -183, -80, -24], "600 K": [-21, -232, -156, -49], "900 K": [-23, -81, -191, -72]}, "seebeck_coefficient_by_axis_microvolt_per_K": {"a": {"300 K": [-451, -267, -130, -39], "600 K": [-157, -337, -214, -76], "900 K": [-97, -170, -254, -106]}, "b": {"300 K": [-496, -309, -153, -41], "600 K": [-186, -368, -235, -78], "900 K": [-127, -200, -270, -108]}, "c": {"300 K": [-510, -323, -166, -36], "600 K": [-242, -388, -242, -72], "900 K": [-160, -228, -273, -103]}}, "conductivity_over_relaxation_time_1e18_per_ohm_m_s": {"300 K": [0.12, 1.1, 11, 110], "600 K": [0.58, 1.3, 11, 110], "900 K": [2.9, 3.3, 12, 110]}, "conductivity_over_relaxation_time_by_axis_1e18_per_ohm_m_s": {"a": {"300 K": [0.18, 1.7, 14, 120], "600 K": [0.78, 1.6, 14, 120], "900 K": [3.7, 4.0, 14, 120]}, "b": {"300 K": [0.092, 0.92, 9.8, 110], "600 K": [0.53, 1.1, 10, 110], "900 K": [2.8, 3.1, 11, 110]}, "c": {"300 K": [0.074, 0.74, 8.6, 110], "600 K": [0.44, 1.0, 9.5, 100], "900 K": [2.4, 2.7, 10, 98]}}, "undoped_seebeck_coefficient_microvolt_per_K": {"300 K": -144, "600 K": -126, "900 K": -114}, "undoped_seebeck_coefficient_with_scattering_by_density_of_states_microvolt_per_K": {"300 K": 117, "600 K": 25, "900 K": -16}, "undoped_seebeck_coefficient_by_axis_microvolt_per_K": {"a": {"300 K": -127, "600 K": -97, "900 K": -88}, "b": {"300 K": -112, "600 K": -123, "900 K": -118}, "c": {"300 K": -239, "600 K": -183, "900 K": -151}}, "undoped_conductivity_over_relaxation_time_1e18_per_ohm_m_s": {"300 K": 0.011, "600 K": 0.56, "900 K": 2.9}, "undoped_conductivity_over_relaxation_time_by_axis_1e18_per_ohm_m_s": {"a": {"300 K": 0.017, "600 K": 0.75, "900 K": 3.7}, "b": {"300 K": 0.0089, "600 K": 0.51, "900 K": 2.7}, "c": {"300 K": 0.0061, "600 K": 0.41, "900 K": 2.4}}, "undoped_carriers_of_each_sign_per_cm3": {"300 K": 5.3e+16, "600 K": 3e+18, "900 K": 1.6e+19}, "fermi_level_above_the_conduction_band_bottom_eV": {"300 K": [-0.06, 0.0, 0.09, 0.31], "600 K": [-0.14, -0.08, 0.05, 0.3], "900 K": [-0.15, -0.13, 0.0, 0.29]}, "conductivity_mass_in_electron_masses": {"300 K": [0.24, 0.25, 0.26, 0.25], "600 K": [0.25, 0.25, 0.25, 0.25], "900 K": [0.25, 0.25, 0.25, 0.26]}, "seebeck_mass_in_electron_masses": {"300 K": [0.89, 0.95, 1.3, 1.3], "600 K": [1.2, 1.2, 1.3, 1.3], "900 K": [1.3, 1.3, 1.3, 1.3]}, "highest_power_factor_over_relaxation_time_1e10_W_per_m_K2_s": {"300 K": 27, "600 K": 76, "900 K": 130}, "doping_at_that_power_factor_per_cm3": {"300 K": 3e+20, "600 K": 4e+20, "900 K": 6e+20}, "seebeck_coefficient_at_that_power_factor_microvolt_per_K": {"300 K": -98, "600 K": -133, "900 K": -144}, "with_a_coefficient_of_at_least_100_microvolt_per_K": {"highest_power_factor_over_relaxation_time_1e10_W_per_m_K2_s": {"300 K": 27}, "doping_at_that_power_factor_per_cm3": {"300 K": 2e+20}, "seebeck_coefficient_at_that_power_factor_microvolt_per_K": {"300 K": -100}}, "gap_of_these_bands_eV": 0.26}, "structure": {"cell": {"a": 4.684, "b": 6.629, "c": 14.027}, "sites": [["Mg", "4g", 0, 0.2629, 0], ["Mg", "8l", 0, 0.2428, 0.3399], ["Sn", "4i", 0, 0, 0.1662], ["Si", "2c", 0.5, 0.5, 0]], "relaxed_in": "r²SCAN", "starting_structure": "a calculated one from the Materials Project"}, "ground_state": {"method": "r²SCAN", "program": "dft", "energy_above_hull_meV_per_atom": 11, "magnetic_order": "none"}, "notes_on_the_results": {"notes": ["The bands are r²SCAN's, corrected by a fit to HSE06's own levels at 52 k-points. Near the edges the fit misses a point that is left out of it by about 3 meV, on average.", "The bands have a gap of 0.26 eV, against a gap of 0.19 eV in r²SCAN with spin–orbit coupling. HSE06 was made self-consistent on a thin k-mesh, which can widen a narrow gap by about 0.05 eV.", "Within 0.3 eV of their bottom, the conduction bands have minima at the zone-boundary point k = (0, 0, 1) (one valley), at the zone-boundary point k = (0.5, 0, 0.5) (2 valleys, 0.01 eV higher), at the zone-boundary point k = (0, 0, 1) (one valley, 0.07 eV higher) and at the zone-boundary point k = (0.5, 0, 0.5) (2 valleys, 0.09 eV higher). Here k is in the reciprocal axes of the conventional cell. Valleys with a barrier of under 15 meV between them count as one.", "The undoped crystal's own electrons and holes change the coefficient by 10 μV/K or more up to 10¹⁹ per cm³ at 600 K and up to 10²⁰ at 900 K, and the second set's often at heavier doping and lower temperature too. Those values hang on the gap, and on giving electrons and holes the same relaxation time.", "The undoped values hang on the gap, and the coefficient above all on the assumption that electrons and holes have the same relaxation time. At 300 and 600 K the two sets disagree even in its sign, so the bands alone don't settle it. At 300 K they hold only for a perfect crystal, since a real one's defects can outnumber so few carriers.", "The highest power factor is sought among the dopings of 10¹⁷ to 10²¹ per cm³ that give the coefficient the carriers' own sign, and leave the Fermi level within 0.5 eV of the gap. At 300 K its coefficient is under 100 μV/K in size, so the carriers' own conduction of heat would leave a poor thermoelectric.", "The remaining notes are on the crystal's structure and ground state.", "In r²SCAN, a gap as narrow as this crystal's is often half the real one, or less."]}, "run_times": {"this_property": ["r²SCAN+SOC single point with band energies, 9 runs (9 atoms, 72 k-points): from 7 s (bands at 6 k-points) to 45 s (bands at 127 k-points) on 16 vCPUs, summing to 3.3 min.", "Gaussian-process model of a hybrid's correction to the bands, 3 runs: 2 s each on 4 vCPUs (Intel Xeon), summing to 6 s.", "HSE06+SOC single point with band energies, 2 runs (9 atoms, 16 k-points, light settings): 92 s (bands at 26 k-points) and 93 s (bands at 20 k-points) on 16 vCPUs.", "BoltzTraP2, band interpolation and Boltzmann transport (9 atoms, 9 bands, 704 irreducible k-points): 23 s on 4 vCPUs (Intel Xeon).", "BoltzTraP2, band interpolation and search for valleys (9 atoms, 9 bands, 704 irreducible k-points): 22 s on 4 vCPUs (Intel Xeon).", "Together these used 1.8 vCPU-hours."]}}